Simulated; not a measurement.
{"formula": "Tl3MnSn2Te6", "space_group": "C2/m", "property": "Bader charges", "method": {"name": "r²SCAN+rVV10, with Bader's analysis of the density", "program": "our DFT code", "known_error": "In our tests on over 100 crystals, our DFT code's and VASP's mean charges of an element differed by 0.01 e in the median, and by about 0.3 e at most, in perchlorates, where our DFT code's match a calculation with all the electrons."}, "notes": ["A Bader charge is not an oxidation state: in a salt it's usually smaller, and in an alloy it also counts how the atoms share the space.", "Our own script averages the atoms' charges, and gives any maximum of the density on a bond between two like atoms of a non-metal or metalloid to those atoms.", "Electrons between the atoms, as in an electride, count as an atom's unless the density has a maximum there.", "The values leave out spin–orbit coupling.", "The remaining notes are on the crystal's structure and ground state.", "r²SCAN+rVV10 can give a metal moments that are too large, or that the real one lacks, and can choose the wrong order."], "values": {"mean_charges_e": {"Tl": 0.41, "Mn": 0.97, "Sn": 0.78, "Te": -0.63}, "mean_basin_volumes_Å3": {"Tl": 29.7, "Mn": 14.1, "Sn": 23.1, "Te": 36.8}}, "structure": {"cell": {"a": 7.495, "b": 12.936, "c": 8.036, "beta": 108.09}, "sites": [["Tl", "2a", 0, 0, 0], ["Tl", "4g", 0, 0.3233, 0], ["Mn", "2d", 0, 0.5, 0.5], ["Sn", "4h", 0, 0.1643, 0.5], ["Te", "4i", 0.2564, 0, 0.7199], ["Te", "8j", 0.2286, 0.3417, 0.7132]], "relaxed_in": "r²SCAN+rVV10", "starting_structure": "a calculated one from the Alexandria database"}, "ground_state": {"method": "r²SCAN+rVV10", "program": "our DFT code", "energy_above_hull_meV_per_atom": 28, "magnetic_order": "ferromagnetic"}, "run_times": {"this_property": ["Our DFT code, r²SCAN+rVV10 single point with Bader charges (12 atoms, 294 k-points, spin-polarised): 3.2 min on 16 vCPUs (Intel Xeon)."]}}